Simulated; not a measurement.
{"material": "amorphous Sc₂Si₂O₇ on GaAs", "family": "amorphous insulators on silicon, germanium and other cubic channels", "design": {"channel": "GaAs", "host": "Si", "guest": "Sc", "share": 0.5, "nitrogen": 0}, "what": "one cell of amorphous Sc₂Si₂O₇", "formula": "Sc20O70Si20", "method": "Quenched from the melt with the learned potential PET-MAD, which also gave the vibrations, and relaxed with its cell in r²SCAN (our DFT code). The gap with vibrations is from one snapshot, so its difference from the gap at rest is noisy. A gap is at Γ. It passes over one filled level for every 20 anions, and up to as many empty ones that are spread over fewer than ten atoms. The optical permittivity is from r²SCAN in VASP.", "check_against_measurements": {"summary": "This method failed its check, against internal photoemission from one group on 12 channels and photoemission from seven groups on silicon. Between channels, a change in the insulator's conduction edge over the channel's valence edge was 0.68 eV off (root mean square), where 0.5 was allowed and predicting no change gives 0.70. A change of insulator was 0.69 eV off for electrons, against 0.64, and 0.87 for holes, against 0.92. Without silica, both were about twice as far off as predicting no change. Against internal photoemission, the conduction edges of insulators other than silica lay 0.5 eV too low on silicon, on average, and 0.5 eV too high on germanium. Barriers for holes were 0.7 eV too high on average, and Al₂O₃'s and HfO₂'s on silicon 0.9 to 2.3 eV too high. Nine of the alloy channels weren't compared, SiGe among them. The channel's gap, which the barrier for electrons subtracts, is unchecked, as are the density, the permittivity and the bonds.", "properties": {}}, "caveats": ["By our own rule, a cell is partly crystallised if its cations' strongest Bragg peak is over half a perfect crystal's. Glassy ones have 0.15 to 0.4 of it, and some lie between.", "The hybrid's gaps of these glasses can miss those of real films by about 2 eV either way. Silica's is 9.9 eV against a measured 8.9 (Afanas'ev and Stesmans, 2000)."], "quench_ps": 13.8, "partly_crystallised": false, "density_g_cm3": 2.748, "optical_permittivity_zz": 2.86, "gap_ev": {"r2scan": 4.926, "hse06": 5.86, "dielectric_dependent_pbe0": 7.636, "dielectric_dependent_pbe0_with_vibrations": 7.304}, "cations": {"Sc": {"anions_around": 5.45, "median_bond_angstrom": 2.088}, "Si": {"anions_around": 4.05, "median_bond_angstrom": 1.631}}, "largest_force_left_ev_angstrom": 0.04, "structure_from_learned_potential": {"lattice_angstrom": [[11.589, 0.0, 0.0], [0.0, 11.589, 0.0], [0.0, 0.0, 11.589]], "sites_fractional": [["Si", 0.9175, 0.7219, 0.4724], ["O", 0.8069, 0.6861, 0.5534], ["O", 0.5525, 0.7021, 0.7796], ["Si", 0.5438, 0.7335, 0.9178], ["Sc", 0.1439, 0.5105, 0.8569], ["Si", 0.9323, 0.6663, 0.9062], ["O", 0.2274, 0.2157, 0.134], ["Sc", 0.6473, 0.8946, 0.3876], ["Sc", 0.508, 0.4889, 0.0952], ["O", 0.9116, 0.6447, 0.3293], ["Sc", 0.4107, 0.4644, 0.5439], ["O", 0.3456, 0.2664, 0.9705], ["O", 0.5547, 0.0235, 0.4854], ["Sc", 0.9719, 0.3982, 0.0337], ["Sc", 0.7752, 0.348, 0.2218], ["Sc", 0.4234, 0.3541, 0.8279], ["O", 0.7859, 0.3606, 0.3915], ["O", 0.1151, 0.0487, 0.4381], ["Sc", 0.4126, 0.0902, 0.4106], ["O", 0.5357, 0.6238, 0.9996], ["O", 0.7269, 0.1724, 0.8755], ["O", 0.0057, 0.6222, 0.5336], ["O", 0.1509, 0.3976, 0.0012], ["Si", 0.6394, 0.1774, 0.7654], ["O", 0.1936, 0.6872, 0.8232], ["O", 0.5003, 0.1829, 0.7989], ["Sc", 0.0215, 0.2906, 0.6977], ["O", 0.6614, 0.0691, 0.6801], ["O", 0.1841, 0.8262, 0.2536], ["O", 0.2071, 0.1183, 0.7976], ["O", 0.2026, 0.8525, 0.9848], ["O", 0.9966, 0.4369, 0.4078], ["O", 0.2688, 0.4841, 0.4365], ["O", 0.7078, 0.5249, 0.6599], ["Si", 0.6023, 0.1022, 0.1926], ["Si", 0.9922, 0.5223, 0.2944], ["O", 0.0029, 0.2326, 0.0974], ["O", 0.6445, 0.8547, 0.5781], ["O", 0.0778, 0.0377, 0.1868], ["O", 0.6402, 0.4067, 0.1487], ["Sc", 0.286, 0.5341, 0.2791], ["O", 0.353, 0.7107, 0.3292], ["O", 0.4729, 0.5483, 0.2749], ["O", 0.8375, 0.9177, 0.0273], ["Si", 0.2605, 0.3361, 0.0578], ["Si", 0.0966, 0.1761, 0.1816], ["O", 0.8057, 0.8144, 0.3774], ["O", 0.5628, 0.1187, 0.0544], ["Si", 0.3191, 0.8381, 0.2695], ["O", 0.3651, 0.0039, 0.9613], ["Sc", 0.6539, 0.274, 0.0162], ["O", 0.1487, 0.2459, 0.549], ["O", 0.4079, 0.7845, 0.9171], ["Sc", 0.0048, 0.9248, 0.0642], ["O", 0.3328, 0.4269, 0.1373], ["O", 0.9487, 0.2145, 0.4707], ["Si", 0.6156, 0.4196, 0.6494], ["O", 0.5632, 0.3921, 0.5253], ["O", 0.3395, 0.1076, 0.5953], ["O", 0.4718, 0.1345, 0.244], ["O", 0.4988, 0.4764, 0.7154], ["O", 0.5081, 0.6273, 0.4963], ["O", 0.3038, 0.5942, 0.6304], ["Sc", 0.3707, 0.0658, 0.7652], ["O", 0.316, 0.4917, 0.8626], ["O", 0.9348, 0.6425, 0.7723], ["O", 0.8983, 0.3786, 0.602], ["O", 0.1182, 0.5581, 0.2559], ["O", 0.5726, 0.7607, 0.3269], ["Sc", 0.0727, 0.9176, 0.3377], ["Si", 0.578, 0.9732, 0.6171], ["Si", 0.8991, 0.3467, 0.4645], ["Si", 0.088, 0.0502, 0.8115], ["O", 0.8197, 0.3176, 0.0272], ["O", 0.0293, 0.0483, 0.9418], ["Sc", 0.376, 0.6249, 0.7759], ["Si", 0.7571, 0.8055, 0.0296], ["O", 0.6652, 0.3045, 0.7108], ["Sc", 0.6333, 0.6857, 0.6154], ["O", 0.0985, 0.2339, 0.3099], ["Sc", 0.8826, 0.552, 0.6447], ["O", 0.5385, 0.3814, 0.9511], ["O", 0.1007, 0.4532, 0.6994], ["O", 0.4705, 0.9455, 0.6994], ["Sc", 0.3929, 0.1302, 0.0753], ["Si", 0.1365, 0.805, 0.8677], ["O", 0.3565, 0.9431, 0.3494], ["Sc", 0.1577, 0.54, 0.5592], ["O", 0.3758, 0.8538, 0.1378], ["O", 0.6446, 0.9828, 0.2448], ["O", 0.0117, 0.7833, 0.9327], ["O", 0.7583, 0.7454, 0.1592], ["O", 0.9759, 0.324, 0.8596], ["O", 0.8065, 0.6974, 0.9525], ["O", 0.3324, 0.3336, 0.6531], ["Si", 0.0811, 0.1796, 0.4387], ["O", 0.918, 0.4607, 0.1942], ["O", 0.7063, 0.1943, 0.1951], ["O", 0.9607, 0.8368, 0.2112], ["Si", 0.3414, 0.8733, 0.0043], ["Si", 0.294, 0.2355, 0.5619], ["Sc", 0.9015, 0.1838, 0.9233], ["O", 0.3465, 0.2509, 0.4344], ["O", 0.0041, 0.8274, 0.463], ["O", 0.0011, 0.5607, 0.9653], ["Si", 0.4874, 0.6599, 0.3592], ["O", 0.6309, 0.8286, 0.9728], ["O", 0.9858, 0.1232, 0.7467], ["O", 0.1183, 0.9121, 0.7798], ["Si", 0.8536, 0.7637, 0.2575]]}, "structure_after_r2scan": {"lattice_angstrom": [[11.792, 0.111, -0.08], [0.111, 11.679, -0.016], [-0.08, -0.016, 11.325]], "sites_fractional": [["Si", 0.9164, 0.7218, 0.4784], ["O", 0.8074, 0.6888, 0.5608], ["O", 0.5499, 0.7015, 0.7757], ["Si", 0.543, 0.7321, 0.9167], ["Sc", 0.1458, 0.5141, 0.8602], ["Si", 0.942, 0.6652, 0.913], ["O", 0.2279, 0.2107, 0.1326], ["Sc", 0.6476, 0.8919, 0.3849], ["Sc", 0.5049, 0.4876, 0.096], ["O", 0.9139, 0.6446, 0.3297], ["Sc", 0.4096, 0.4677, 0.5413], ["O", 0.3438, 0.2644, 0.9669], ["O", 0.551, 0.0182, 0.4812], ["Sc", 0.972, 0.3954, 0.0325], ["Sc", 0.7755, 0.3513, 0.2225], ["Sc", 0.4213, 0.3551, 0.8265], ["O", 0.791, 0.3708, 0.3954], ["O", 0.1056, 0.0479, 0.4449], ["Sc", 0.4094, 0.0891, 0.4092], ["O", 0.5321, 0.6217, 0.9969], ["O", 0.7267, 0.1737, 0.8748], ["O", 0.0024, 0.6207, 0.5399], ["O", 0.1495, 0.3921, 0.9982], ["Si", 0.6376, 0.1787, 0.7633], ["O", 0.1957, 0.6878, 0.8246], ["O", 0.5016, 0.1841, 0.7973], ["Sc", 0.0257, 0.2922, 0.6984], ["O", 0.6599, 0.07, 0.677], ["O", 0.1792, 0.8226, 0.2509], ["O", 0.2072, 0.1052, 0.8003], ["O", 0.2073, 0.8604, 0.9775], ["O", 0.0024, 0.4385, 0.4108], ["O", 0.2673, 0.4846, 0.4336], ["O", 0.7047, 0.5252, 0.6607], ["Si", 0.6066, 0.1034, 0.1935], ["Si", 0.993, 0.5225, 0.2941], ["O", 0.0069, 0.2285, 0.0896], ["O", 0.6445, 0.8546, 0.579], ["O", 0.0783, 0.0354, 0.1868], ["O", 0.6414, 0.4124, 0.1496], ["Sc", 0.2818, 0.5371, 0.2747], ["O", 0.3509, 0.7166, 0.3331], ["O", 0.4657, 0.5524, 0.2734], ["O", 0.8361, 0.9159, 0.0229], ["Si", 0.2588, 0.3317, 0.0571], ["Si", 0.0989, 0.1716, 0.1781], ["O", 0.8039, 0.8099, 0.3806], ["O", 0.5656, 0.1237, 0.0529], ["Si", 0.3113, 0.8399, 0.2697], ["O", 0.3727, 0.0038, 0.9618], ["Sc", 0.6554, 0.2756, 0.0172], ["O", 0.1528, 0.2468, 0.5482], ["O", 0.4097, 0.7858, 0.9155], ["Sc", 0.0002, 0.9248, 0.0643], ["O", 0.3294, 0.4223, 0.1381], ["O", 0.9525, 0.2219, 0.4758], ["Si", 0.6138, 0.422, 0.6484], ["O", 0.5613, 0.3978, 0.5205], ["O", 0.3413, 0.1111, 0.5941], ["O", 0.4767, 0.1293, 0.245], ["O", 0.4985, 0.4762, 0.7168], ["O", 0.5045, 0.6305, 0.4981], ["O", 0.3005, 0.5909, 0.6306], ["Sc", 0.3727, 0.0674, 0.7666], ["O", 0.3162, 0.4928, 0.8667], ["O", 0.9566, 0.6301, 0.7788], ["O", 0.9029, 0.3866, 0.6071], ["O", 0.1152, 0.5577, 0.253], ["O", 0.5691, 0.7606, 0.3253], ["Sc", 0.0721, 0.9152, 0.3428], ["Si", 0.5779, 0.9729, 0.617], ["Si", 0.9043, 0.3537, 0.4674], ["Si", 0.0864, 0.0459, 0.8076], ["O", 0.8203, 0.3154, 0.0321], ["O", 0.0243, 0.0442, 0.9378], ["Sc", 0.3735, 0.6242, 0.7781], ["Si", 0.7599, 0.8042, 0.0244], ["O", 0.6623, 0.3047, 0.7077], ["Sc", 0.6309, 0.6865, 0.6145], ["O", 0.0972, 0.2307, 0.3085], ["Sc", 0.8779, 0.5544, 0.6509], ["O", 0.5342, 0.3781, 0.9545], ["O", 0.1126, 0.4448, 0.7031], ["O", 0.4734, 0.9486, 0.7017], ["Sc", 0.3987, 0.1314, 0.0746], ["Si", 0.1369, 0.8058, 0.8654], ["O", 0.3402, 0.9492, 0.348], ["Sc", 0.1554, 0.5358, 0.5594], ["O", 0.3722, 0.8528, 0.1392], ["O", 0.6524, 0.9828, 0.2407], ["O", 0.0184, 0.7818, 0.9385], ["O", 0.7637, 0.7431, 0.156], ["O", 0.9679, 0.3254, 0.8586], ["O", 0.8139, 0.6998, 0.9437], ["O", 0.3363, 0.3351, 0.6495], ["Si", 0.0804, 0.1799, 0.4406], ["O", 0.9181, 0.4576, 0.1958], ["O", 0.7033, 0.1985, 0.2011], ["O", 0.9571, 0.8408, 0.2157], ["Si", 0.3429, 0.8755, 0.0019], ["Si", 0.2953, 0.2381, 0.5577], ["Sc", 0.9008, 0.1843, 0.9216], ["O", 0.3436, 0.2495, 0.4266], ["O", 0.0009, 0.8255, 0.4674], ["O", 0.0059, 0.5619, 0.9819], ["Si", 0.4829, 0.6641, 0.3584], ["O", 0.6325, 0.8227, 0.9703], ["O", 0.9909, 0.1263, 0.74], ["O", 0.1083, 0.9076, 0.7724], ["Si", 0.8556, 0.7634, 0.2586]]}, "run_times": ["r²SCAN and HSE06 on the channel's crystal in our DFT code (8 atoms): 46 s on 16 vCPUs (Intel Xeon).", "melt, quench and vibrations of the glass with PET-MAD, 6 runs (110 atoms): 1,724 to 2,504 s each on 4 vCPUs (AMD EPYC).", "r²SCAN relaxation of the glass in our DFT code, 6 runs (110 atoms): 144 to 370 s each on 16 vCPUs (AMD EPYC, Intel Xeon).", "levels of the glass in our DFT code, once with HSE06 and twice with dielectric-dependent PBE0, 6 runs (110 atoms): 204 to 1,012 s each on 16 vCPUs (AMD EPYC).", "melt and quench of the insulator on the channel with PET-MAD, 10 runs (243 atoms): 618 to 1,673 s each on 16 vCPUs (AMD EPYC, Intel Xeon).", "r²SCAN relaxation of the stack in our DFT code, 10 runs (243 atoms): 191 to 976 s each on 16 vCPUs (AMD EPYC, Intel Xeon)."]}